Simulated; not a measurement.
{"formula": "Mg2Cu3Al", "space_group": "P6_3/mmc", "property": "optical response and colour of a metal", "method": {"name": "r²SCAN", "program": "dft", "known_error": "In our tests on 21 metals, its reflectance near 633 nm missed the measured one by 4 percentage points in the median, but by 19 to 28 in copper, TiN and AuAl₂, and in an earlier test by 38 in VN."}, "notes": ["The spectrum is that of independent particles, without local fields or spin–orbit coupling. The free electrons' damping isn't calculated, but taken as 0.1 eV. The transitions between bands are smeared by 0.1 eV, and their lifetimes, which would smooth peaks and dips, are left out.", "A reflectance is a flat surface's at normal incidence, and the colour is that of its mirror reflection in daylight. They and ε are means over polarisations. The film is free-standing and has that mean ε, and the sunlight is AM1.5G. The sphere is far smaller than the wavelength, and a value for a range is a mean over photon energy. The dip is the lowest clear local minimum from 390 to 750 nm, and its place is only rough.", "r²SCAN puts the filled d bands of Cu too high, so any transitions from them begin too low, in a true metal by some tenths of an eV.", "The lowest plasmon is taken as the first energy at which ε₁ rises through zero with an ε₂ under 2, or under 5 if that zero is sharp. The strongest peak of energy loss can lie far higher. Over 8 eV ε₁ often grazes zero, so the plasmon can be many eV wide, and another zero could have counted. Its energy hasn't been tested against measurement."], "structure": {"cell": {"a": 5.056, "c": 7.912}, "sites": [["Mg", "4f", "1/3", "2/3", 0.0629], ["Cu", "6h", 0.8291, 0.6582, 0.25], ["Al", "2a", 0, 0, 0]], "relaxed_in": "r²SCAN", "starting_structure": "a calculated one from the Alexandria database"}, "values": {"unscreened_plasma_energy_of_free_electrons_eV": 5.53, "least_unscreened_plasma_energy_over_polarisations_eV": 5.04, "polarisation_of_plasmon_and_onset": "along c", "lowest_plasmon_eV": 13.13, "interband_onset_eV": null, "reflectance_percent": {"450 nm": 70, "550 nm": 71, "633 nm": 64, "650 nm": 64}, "permittivity_at_633_nm": {"ε1": -6.7, "ε2": 25}, "dip_in_reflectance": {"wavelength_nm": 660, "reflectance_percent": 64}, "interband_ε2": {"0.5 eV": 85, "0.75 eV": 60, "1 eV": 49, "1.25 eV": 41, "1.5 eV": 24, "2 eV": 26, "3 eV": 10, "5 eV": 4.5}, "plasmonic_quality_−ε1/ε2_at_633_nm": 0.27, "colour_CIELAB": {"L*": 87, "a*": -3, "b*": 0, "C*": 3}, "sunlight_absorbed_by_an_opaque_piece_percent": 28, "daylight_through_a_10_nm_film_percent": 17, "width_of_hyperbolic_range_eV": 0.0, "absorption_of_a_small_sphere_in_water_um2_per_um3": {"400 to 700 nm": 13, "700 to 1350 nm": 3.7}, "mean_interband_ε2_from_800_to_2500_nm": 50}, "ground_state": {"method": "r²SCAN", "program": "dft", "energy_above_hull_meV_per_atom": 0, "magnetic_order": "none"}, "notes_on_the_results": {"notes": ["The free electrons' plasma energy is 5.53 eV (5.0 across c and 6.4 along c). The plasmon is given for light polarised along c, where the crystal conducts best. With the transitions between bands, the lowest plasmon lies at 13.13 eV, where that polarisation's ε₁ rises through zero and ε₂, with the free electrons' part, is 0.82.", "Up to 8 eV, the mean ε₂ of the transitions between bands has a local peak of 27 at 2.0 eV. For light polarised along c, the ε₂ of the transitions between bands is already over 1 at 0.3 eV, the lowest energy that is looked at, so no onset is given. A clear window, in which it stays under 1 just above the plasmon, is looked for only where the plasmon lies under 5 eV.", "At 633 nm, by axis, ε is −2.3 + 28i across c and −16 + 19i along c. Depending on the polarisation, it reflects 61% across c and 71% along c, a contrast of 11 points by the unrounded values.", "The absorption of a small sphere of it in water has no strong, clear peak between 0.5 and 5 eV, but rises to 114 μm² per μm³ by 5 eV. The sphere's plasmon needs ε₁ near −3.5 and a small ε₂."]}, "run_times": {"this_property": ["r²SCAN single point with independent-particle optics (12 atoms, 486 k-points, 136 bands, k·p interpolation between the k-points): 95 s on 4 vCPUs (AMD EPYC)."]}}